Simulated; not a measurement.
{"formula": "La3InB", "space_group": "Pm-3m", "property": "relaxed structure and formation energy", "method": {"name": "r²SCAN", "program": "dft", "known_error": "On alloys and other crystals with few anions or none in our tests, it missed measured formation enthalpies by 0.05 eV per atom and volumes by 1.5% on average. Its competing phases and elements may have used one too. Put on one zero, their energies agreed within 0.13 meV per atom in nine of ten, but about one magnetic run in fifty ended in another state."}, "notes": ["A learned potential took the relaxation's first steps, and DFT finished it. No distortion of lower symmetry was looked for, except any that an order of spins or orbitals brings, so the crystal may be unstable against one.", "The hull is built from a list of measured and predicted phases of these elements, in the same method. Most of those were relaxed by a learned potential and then loosely by DFT, which in a few left the potential's cell as it was.", "The states at the Fermi level are averaged over about 0.1 eV.", "Our list of phases has no other structure of this formula, so none was compared."], "values": {"formation_energy_eV_per_atom": -0.269, "energy_above_hull_meV_per_atom": 196, "cohesive_energy_eV_per_atom": 4.35, "band_gap_eV": 0.0, "states_at_fermi_level_per_eV_per_atom": 1.05, "unenhanced_sommerfeld_coefficient_mJ_per_K2_per_mol_of_atoms": 2.46, "density_g_per_cm3": 5.89, "volume_Å3_per_atom": 30.59, "magnetic_order": "none", "dimensions_of_bonding": 3, "is_polar": false, "nearest_neighbours_Å": {"La–B": 2.67, "La–In": 3.78}, "neighbours": {"La": "2 B at 2.67 Å (180° apart), 8 La at 3.78 Å and 4 In at 3.78 Å", "In": "12 La at 3.78 Å [cuboctahedron]", "B": "6 La at 2.67 Å [BLa₆ octahedron]"}, "lowest_mixture_of_other_formulas": [{"formula": "La3In", "space_group": "P6_3/mmc", "share_of_atoms": 0.65, "formation_energy_eV_per_atom": -0.392, "structure_is_by_analogy": true}, {"formula": "LaB4", "space_group": "P4/mbm", "share_of_atoms": 0.25, "formation_energy_eV_per_atom": -0.623, "structure_is_from": "the Materials Project"}, {"formula": "La5In3", "space_group": "I4/mcm", "share_of_atoms": 0.1, "formation_energy_eV_per_atom": -0.547, "structure_is_by_analogy": true}], "energy_above_that_mixture_meV_per_atom": 196}, "structure": {"cell": {"a": 5.348}, "sites": [["La", "3c", 0, 0.5, 0.5], ["In", "1a", 0, 0, 0], ["B", "1b", 0.5, 0.5, 0.5]], "relaxed_in": "r²SCAN", "before_relaxation": {"source": "a calculated one from the Materials Project", "space_group": "Pm-3m", "cell": {"a": 5.329}, "sites": [["La", "3c", 0, 0.5, 0.5], ["In", "1a", 0, 0, 0], ["B", "1b", 0.5, 0.5, 0.5]]}}, "notes_on_the_results": {"notes": ["The formation energy is relative to double hcp La, tetragonal In and α-rhombohedral B.", "The La₃In in the mixture lies 6 meV per atom below a measured form, which is in space group Pm-3m (COD 1538828).", "The relaxed crystal is itself among the listed phases, one from the Materials Project, and the Materials Project or the COD lists a sample in its space group.", "No lower state came from starting with parallel spins."]}, "run_times": {"relaxation_and_ground_state": ["r²SCAN single point, 5 runs (5 atoms): from 7 s (9×9×9 k-mesh) to 20 s (256 k-points, spin-polarised, light settings) on 4 vCPUs, summing to 58 s.", "r²SCAN relaxation (5 atoms, 256 k-points, 4 steps): 10 s on 4 vCPUs (AMD EPYC).", "r²SCAN single point with band energies (5 atoms, 500 k-points, bands at 68 k-points): 28 s on 4 vCPUs (Intel Xeon).", "Together these used 6.4 vCPU-minutes."]}}